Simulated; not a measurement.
{"formula": "WMoS4", "space_group": "Cmm2", "property": "pair of antisites", "of": {"defect": "Mo and W on each other's sites", "charge": 0}, "method": {"name": "r²SCAN+rVV10 supercell, relaxed in a fixed cell", "program": "dft", "known_error": "It wasn't checked against measurement; in seven tests a larger cell changed it by up to 0.34 eV, and may change it by more where the two atoms aren't neighbours or leave their sites."}, "notes": ["Two nearby atoms of unlike elements, from among Mo and W, were exchanged in a supercell of 60 atoms that repeats every 11.0 Å, and all atoms were relaxed in the fixed cell.", "Only the neutral defect was calculated, though in a crystal with a gap a charged one may cost less.", "The values leave out spin–orbit coupling."], "caution": "The crystal's structure or ground state is in some doubt; see the notes after the results.", "structure": {"cell": {"a": 3.179, "b": 12.644, "c": 5.488}, "sites": [["W", "2a", 0, 0, 0], ["Mo", "2b", 0, 0.5, 0.4978], ["S", "4e", 0, 0.1233, 0.3318], ["S", "4e", 0, 0.3769, 0.833]], "relaxed_in": "r²SCAN+rVV10", "starting_structure": "a calculated one from the Open Quantum Materials Database"}, "values": {"energy_to_exchange_two_nearby_atoms_eV": 0.01}, "ground_state": {"method": "r²SCAN+rVV10", "program": "dft", "energy_above_hull_meV_per_atom": 3, "magnetic_order": "none"}, "notes_on_the_results": {"notes": ["The cheapest pair is Mo–W (3.16 Å), whose exchange takes 0.01 eV.", "The mean distance to the atoms that were nearest to each site goes from 2.41 to 2.40 Å with W on Mo's site (6 S) and from 2.40 to 2.41 Å with Mo on W's site (6 S).", "The crystal's gap in r²SCAN+rVV10 is 1.07 eV, and the swap leaves no level deep in it, and no free electrons or holes.", "A learned potential (PET-OMat) gave DFT its first guesses, and found no other low minimum by pushing the atoms around this pair, leaving aside any in which it goes back. Also relaxed: Mo–W (3.18 Å), at the same energy.", "The remaining notes are on the crystal's structure and ground state.", "At its size, the gap in r²SCAN+rVV10 is typically 20 to 40% too narrow, by our tests, and can be under half the real one."]}, "run_times": {"this_property": ["The learned potential PET-OMat, relaxations of a supercell with an antisite pair (60 atoms, 2 defect positions): 27 s on 16 vCPUs (AMD EPYC).", "r²SCAN+rVV10 relaxation in a fixed cell, 3 runs (60 atoms, 8 k-points, 4 steps): 26 to 30 s each on 16 vCPUs (AMD EPYC), summing to 84 s.", "r²SCAN+rVV10 single point, 6 runs (60 atoms): from 25 s (16 k-points) to 74 s (8 k-points, spin-polarised) on 16 vCPUs (AMD EPYC), summing to 3.8 min.", "r²SCAN+rVV10 single point, 2 runs (6 atoms): 5 s (160 k-points) and 7 s (80 k-points) on 4 vCPUs (AMD EPYC).", "Together these used 92 vCPU-minutes.", "Its runs, timed or not, include those on the perfect crystal."]}}